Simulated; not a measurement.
{"formula": "GaC3NH12", "space_group": "R3m", "property": "orbital make-up of the electronic states", "method": {"name": "r²SCAN+rVV10, with Löwdin's projections of the states", "program": "our DFT code", "known_error": "In our tests on 61 crystals, our DFT code and VASP agreed within 0.05 eV on a centre and 1 point on a share nine times in ten, but another choice of orbitals often changes a share by 10 to 60% of itself, and typically moves a centre by 0.1 eV, or by 0.3 for an early metal's d and 0.7 for a metal's p."}, "notes": ["Our DFT code projects the states on free atoms' orbitals, made orthogonal by Löwdin's method, and our own script averages over energy, so counts and shares are approximate.", "A shell's centre is the mean energy of the middle 80% of its filled states, over all its element's atoms, and its marks are the means around their 10% and 90% points. Its count includes its share of the bonds, so a formally empty shell has one too.", "What a shell has below the lowest energy that is counted, as in the 2s bands of N, O and F, is left out, so its count can be short.", "Energies are from the valence-band top, and states are counted down to −12 eV, or −17 for Ga 4s. A shell may have gaps between its marks, so its centre is a mean and needn't be a level. Weight in a distant band can pull a mark far out, and the centre too.", "The shares of the highest filled and the lowest empty state are means over any states that are degenerate with them. Those within 0.3 eV can differ, since a flatter band nearby can outweigh that state.", "The rest of the states lies in shells that aren't named, such as most elements' outer s, or in no orbital, as between the atoms.", "The remaining notes are on the crystal's structure and ground state.", "In a crystal of molecules, the gap in r²SCAN+rVV10 was typically 35 to 45% narrower than by G₀W₀ in our tests."], "structure": {"cell": {"a": 9.101, "c": 6.494}, "sites": [["N", "3a", 0, 0, 0.0033], ["H", "9b", 0.0889, 0.9111, 0.248], ["H", "9b", 0.2361, 0.7639, 0.3049], ["H", "18c", 0.023, 0.2417, 0.0237], ["Ga", "3a", 0, 0, 0.6852], ["C", "9b", 0.0882, 0.9118, 0.0794]], "relaxed_in": "r²SCAN+rVV10", "starting_structure": "a measured one from the Crystallography Open Database"}, "values": {"filled_shells": {"N 2p": {"electrons_per_atom": 3.1, "centre_eV": -4.02, "lower_mark_eV": -6.9, "upper_mark_eV": -0.4}, "H 1s": {"electrons_per_atom": 0.8, "centre_eV": -3.1, "lower_mark_eV": -7.7, "upper_mark_eV": -0.2}, "Ga 4s": {"electrons_per_atom": 1.0, "centre_eV": -4.49, "lower_mark_eV": -6.7, "upper_mark_eV": -3.6}, "Ga 4p": {"electrons_per_atom": 1.8, "centre_eV": -0.29, "lower_mark_eV": -2.0, "upper_mark_eV": -0.1}, "C 2p": {"electrons_per_atom": 3.1, "centre_eV": -4.18, "lower_mark_eV": -6.8, "upper_mark_eV": -2.7}}, "shares_within_0.3_eV_of_the_valence_band_top_percent": {"H 1s": 56, "Ga 4p": 33, "N 2p": 6, "C 2p": 3, "the rest": 2}, "shares_within_0.3_eV_of_the_conduction_band_bottom_percent": {"Ga 4p": 41, "H 1s": 17, "C 2p": 12, "N 2p": 2, "Ga 4s": 2, "the rest": 27}, "shares_of_the_highest_filled_state_percent": {"H 1s": 46, "Ga 4p": 25, "N 2p": 20, "C 2p": 7, "the rest": 2}, "shares_of_the_lowest_empty_state_percent": {"Ga 4p": 39, "H 1s": 20, "C 2p": 11, "Ga 4s": 2, "N 2p": 1, "the rest": 27}}, "ground_state": {"method": "r²SCAN+rVV10", "program": "our DFT code", "energy_above_hull_meV_per_atom": 195, "magnetic_order": "none"}, "notes_on_the_results": {"notes": ["The remaining notes are on the crystal's structure and ground state.", "Its volume ends 7% smaller than in the measured structure from which it began. The calculation leaves out thermal and zero-point expansion."]}, "run_times": {"this_property": ["Our DFT code, r²SCAN+rVV10 single point with density of states (17 atoms, 5×5×5 k-mesh, 11×11×11 k-mesh for the density of states): 9 s on 16 vCPUs (AMD EPYC)."]}}